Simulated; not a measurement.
{"formula": "In", "space_group": "I4/mmm", "property": "sound speeds, the Debye temperature, and rough estimates of the thermal conductivity", "method": {"name": "Christoffel's equation for sound, starting from the crystal as relaxed in vdW-DF-cx", "program": "VASP 6.6.1", "run_in": "vdW-DF-cx", "by_quantity": ["Debye temperature, longitudinal speed of sound, transverse speed of sound: vdW-DF-cx, from the elastic constants"], "in_general": "The elastic constants, from strained cells in the ground state's own method, give the speeds and the Debye temperature. Cahill's model gives the conductivity of a glass, and Slack's formula a rough one for the crystal, with no scattering calculated and the anharmonicity guessed from Poisson's ratio. In our test on 51 measured crystals, with r²SCAN's elastic constants, Slack's was typically off by a factor of 2.6, either way. The ground state's own program gives the stresses. Our own scripts fit the elastic constants to them, and apply the published formulas."}, "values": {"longitudinal_sound_speed_of_a_polycrystal_in_km/s": 2.73, "shear_sound_speed_of_a_polycrystal_in_km/s": 1.08, "Debye_mean_of_the_sound_speeds_in_km/s": 1.19, "highest_sound_speed_in_any_direction_in_km/s": 3.0, "lowest_sound_speed_in_any_direction_in_km/s": 0.93, "acoustic_impedance_of_a_polycrystal_in_MRayl": 20.1, "Debye_temperature_from_the_elastic_constants_in_K": 120, "least_lattice_thermal_conductivity_at_300_K_by_Cahill's_model_in_W/(m_K)": 0.3, "lattice_thermal_conductivity_at_300_K_by_Slack's_formula_in_W/(m_K)": null}, "structure": {"cell": {"a": 3.199, "c": 5.045}, "sites": [["In", "2a", 0, 0, 0]], "relaxed_in": "vdW-DF-cx", "starting_structure": "a measured one from the Crystallography Open Database"}, "notes_on_the_results": {"notes": ["Sound, from the elastic constants by VASP's vdW-DF-cx: in a polycrystal 2.73 km/s lengthwise and 1.08 in shear, from a bulk modulus of 43.5 GPa, a shear modulus of 8.5 GPa and a density of 7.39 g/cm³. Its acoustic impedance is 20.1 MRayl.", "The three waves' speeds in km/s are 3.00, 0.96 and 0.93 along a; 2.62, 0.96 and 0.96 along c. Over all directions they range from 0.93 to 3.00.", "Debye temperature: 120 K, from a mean speed of 1.19 km/s, which is over the single crystal's directions and weights the slowest waves most.", "Cahill's model gives 0.30 W/(m K) at 300 K for the conductivity that its lattice would have as a glass, which is roughly the least that it could have.", "In vdW-DF-cx it is a metal, whose electrons carry and scatter heat, so Slack's estimate is left out."]}, "run_times": {"this_calculation": ["The learned potential PET-OMat, finite-difference Hessian to precondition DFT's relaxation, 4 runs (1 atom): 1 s each on 4 vCPUs (AMD EPYC), summing to 4 s.", "VASP, vdW-DF-cx relaxation in a fixed cell for the elastic constants, 4 runs (1 atom, 26×26×26 k-mesh, 1 step): 93 s to 3.3 min each on 16 vCPUs, summing to 9.3 min.", "Together these used 2.5 vCPU-hours."]}}